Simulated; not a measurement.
{"reaction": "AlHF2 → AlHF + F", "what": "Loss of F from difluorohydridoaluminium as a radical, in the gas", "about": "Each species is calculated as one uncharged molecule in vacuum, in its lowest form found, whatever its form in a real solid, liquid or vapour. Molecules are chosen to fill series, and some have never been made.", "series": ["Loss of F from MHF2 as a radical, in the gas", "Loss of X from AlHX2 as a radical, in the gas", "Loss of F from AlF2Z as a radical, in the gas", "Loss of F from AlFₙH₃₋ₙ as a radical, in the gas"], "method": {"program": "The DFT code, in Gaussian basis sets, with all electrons and scalar relativity (X2C).", "structures": "Shapes, conformers and spins were searched with the learned potential OrbMol-v2. The lowest few of each spin were then relaxed in PBE0-D3(BJ), which also gave the harmonic vibrations. That used x2c-TZVPPall on C and H, and the energies' basis on other atoms.", "energies": "Single points on those structures, each with a search for lower electronic states, in x2c-TZVPPall (quadruple zeta from K on) with added diffuse functions, and with no counterpoise correction. Open shells are unrestricted, and so is a singlet where that lowers it. Each species has the spin that is lowest in ωB97M-V, which is the main method. ωB97M(2) is a double hybrid.", "CCSD(T)": "On restricted Hartree–Fock orbitals, in x2c-TZVPPall, plus MP2's change on going to x2c-QZVPPall with added diffuse functions. Hf to Hg instead have cc-pwCVTZ-PP and cc-pwCVQZ-PP, with core potentials. The valence is correlated, with any shells just under it, and the rest is frozen. It isn't extrapolated to a complete basis.", "thermal_terms": "An ideal gas at 1 bar, of rigid rotors with PBE0-D3(BJ)'s unscaled harmonic vibrations. The entropy of modes under about 100 cm⁻¹ is damped by Grimme's formula. Only one conformer counts, so entropies and free energies of floppy molecules are rough. All the methods share these terms, and the spin–orbit shift.", "charges_and_bond_orders": "Intrinsic charges and spin populations come from the DFT code's own form of intrinsic atomic orbitals, and bond orders are Wiberg–Mayer indices in similar orbitals.", "spin_orbit_coupling": "Only degenerate radicals' first-order lowering is counted, from their PBE0 orbitals, or for a free atom from the DFT code's built-in PBE atom."}, "check_against_measurements": "This reaction counts as unchecked, as the check had too few cases like it. On 36 measured main-group bond enthalpies (nearly all to H, halogens or alkyls, and none of them to Ga or In), ωB97M-V is off by a mean of 10 kJ/mol (3.1%), and passes the marks that were set beforehand.", "check_of_the_search": "Of 139 random reactions that were searched again, with 2.5 times the effort and other random starts, 0 of 263 species and 2 of 32 saddles came out over 4 kJ/mol lower. The largest fall in a barrier was 41 kJ/mol (13%). The reaction enthalpies moved by a mean of 0.1 kJ/mol (0.04%). That leaves out 1 whose repeat hadn't ended.", "products_less_reactants": {"enthalpy_at_298_K_kJ_per_mol": {"ωB97M-V": 659.8, "PBE0-D3(BJ)": 631.4, "r²SCAN-D4": 643.7, "ωB97M(2)": 653.7, "CCSD(T)": 661.7}, "agreement": "The 5 values agree on its sign. They span 30 kJ/mol, or 5% of ωB97M-V's.", "its_parts_kJ_per_mol": {"ωB97M-V electronic energy": 668.7, "spin–orbit shift": -1.7, "PBE0-D3(BJ) zero-point energy": -11.8, "heating to 298 K": 4.6}, "PBE0-D3(BJ)_entropy_at_298_K_J_per_mol_K": 140, "ωB97M-V_Gibbs_energy_at_1_bar_kJ_per_mol": {"298 K": 618, "500 K": 589, "700 K": 561}, "D3(BJ)_dispersion's_part_of_PBE0's_value_kJ_per_mol": 0.9}, "the_broken_bond_in_PBE0-D3(BJ)": {"ligand": "F", "distances_Å": {"Al–F": 1.639}, "bond_order": 0.66, "relaxed_force_constant_N_per_m": 479, "ligand's_intrinsic_charge_e": -0.61, "ligand's_Bader_charge_e": -0.87, "electronic_energy_to_part_the_unrelaxed_fragments_kJ_per_mol": 642, "their_relaxation_afterwards_kJ_per_mol": {"the rest": -3, "the ligand": 0}}, "ceilings_on_the_rate": {"method": "A rough ceiling, as no path was searched: the equilibrium constant, times the rate at which the two products would rejoin if every collision of hard spheres 5 Å across did so, and at most kT/h. A barrier to rejoining, a change of spin or the need to line up makes the real rate lower, perhaps by powers of ten. It's the forward rate alone, in the high-pressure limit, so a small molecule at a reactor's pressure can be far slower, and a surface far faster. The rates aren't checked against measurements, and an error of 10 kJ/mol changes one 8-fold at 300 °C. The methods share their entropies, whose error can be tenfold too, and isn't in the spread.", "200 °C": {"log10_of_the_rate_per_s": {"ωB97M-V": -55.5, "PBE0-D3(BJ)": -52.3, "r²SCAN-D4": -53.7, "ωB97M(2)": -54.8, "CCSD(T)": -55.7}, "spread_across_methods_in_powers_of_ten": 3.3, "in_ωB97M-V": {"set_by": "the products' parting", "ΔH_kJ_per_mol": 661, "log10_of_the_prefactor_of_exp(−ΔH/RT)_per_s": 17.5}}, "300 °C": {"log10_of_the_rate_per_s": {"ωB97M-V": -42.8, "PBE0-D3(BJ)": -40.2, "r²SCAN-D4": -41.3, "ωB97M(2)": -42.2, "CCSD(T)": -43.0}, "spread_across_methods_in_powers_of_ten": 2.8, "in_ωB97M-V": {"set_by": "the products' parting", "ΔH_kJ_per_mol": 661, "log10_of_the_prefactor_of_exp(−ΔH/RT)_per_s": 17.5}}, "400 °C": {"log10_of_the_rate_per_s": {"ωB97M-V": -33.9, "PBE0-D3(BJ)": -31.7, "r²SCAN-D4": -32.6, "ωB97M(2)": -33.4, "CCSD(T)": -34.0}, "spread_across_methods_in_powers_of_ten": 2.4, "in_ωB97M-V": {"set_by": "the products' parting", "ΔH_kJ_per_mol": 661, "log10_of_the_prefactor_of_exp(−ΔH/RT)_per_s": 17.4}}}, "species": [{"species": "AlHF2", "name": "difluorohydridoaluminium", "formula": "HAlF2", "spin": "singlet", "starts_relaxed": {"by the learned potential": 16, "by DFT, until clearly higher": 3}, "in_PBE0-D3(BJ)": {"bonds_to_the_centre": [{"ligand": "H", "count": 1, "distances_Å": {"Al–H": 1.557}, "bond_order": 0.89, "relaxed_force_constant_N_per_m": 236, "ligand's_intrinsic_charge_e": -0.25}, {"ligand": "F", "count": 2, "distances_Å": {"Al–F": 1.639}, "bond_order": 0.66, "relaxed_force_constant_N_per_m": 479, "ligand's_intrinsic_charge_e": -0.61}], "angles_degrees": {"F–Al–F": [118], "F–Al–H": [121]}, "centre's_charge_e": {"intrinsic": 1.47, "Bader": 2.44}, "dipole_moment_D": 1.41, "highest_filled_level_eV": -10.16, "orbital_gap_eV": 9.16, "zero_point_energy_kJ_per_mol": 30.7, "entropy_at_298_K_J_per_mol_K": 265, "strongest_harmonic_infrared_bands_[cm⁻¹,km/mol]": [[493, 198], [653, 80], [777, 74], [924, 201], [2031, 76]], "atoms_Å": "Al 0.000 0.000 0.000; H 0.306 0.934 -1.208; F 1.148 -0.331 1.122; F -1.480 -0.680 0.186"}}, {"species": "AlHF", "name": "fluorohydridoaluminium", "formula": "HAlF", "spin": "doublet", "⟨S²⟩_in_ωB97M-V": 0.752, "starts_relaxed": {"by the learned potential": 8, "by DFT, until clearly higher": 3}, "in_PBE0-D3(BJ)": {"bonds_to_the_centre": [{"ligand": "H", "count": 1, "distances_Å": {"Al–H": 1.606}, "bond_order": 0.91, "relaxed_force_constant_N_per_m": 182, "ligand's_intrinsic_charge_e": -0.22}, {"ligand": "F", "count": 1, "distances_Å": {"Al–F": 1.657}, "bond_order": 0.68, "relaxed_force_constant_N_per_m": 429, "ligand's_intrinsic_charge_e": -0.61}], "angles_degrees": {"F–Al–H": [116]}, "centre's_charge_e": {"intrinsic": 0.83, "Bader": 1.57}, "centre's_intrinsic_spin_population": 0.82, "dipole_moment_D": 1.62, "highest_filled_level_eV": -6.14, "orbital_gap_eV": 3.52, "zero_point_energy_kJ_per_mol": 18.9, "entropy_at_298_K_J_per_mol_K": 246, "strongest_harmonic_infrared_bands_[cm⁻¹,km/mol]": [[567, 95], [808, 113], [1784, 154]], "atoms_Å": "Al 0.000 0.000 0.000; H -0.319 0.877 1.308; F 1.607 -0.207 -0.346"}}, {"species": "F", "name": "fluorine atom", "formula": "F", "smiles": "[F]", "spin": "doublet", "⟨S²⟩_in_ωB97M-V": 0.752}], "run_times": ["search over shapes, conformers and spins, with the learned potential OrbMol-v2, 2 runs (3 to 4 atoms): 14 to 15 s each on 4 vCPUs (AMD EPYC, Intel Xeon).", "PBE0-D3(BJ) relaxations and vibrations, in the DFT code, 3 runs (1 to 4 atoms): 4 to 58 s each on 4 vCPUs (AMD EPYC).", "single points in four functionals, with PBE0's charges and bond orders, in the DFT code, 3 runs (1 to 4 atoms): 3 to 21 s each on 4 vCPUs (AMD EPYC).", "CCSD(T) in a triple-zeta basis, and MP2 in a quadruple-zeta one, in the DFT code, 3 runs (1 to 4 atoms): 4 to 10 s each on 4 vCPUs (AMD EPYC).", "PBE0-D3(BJ) single points of the two unrelaxed fragments, in the DFT code (3 atoms): 6 s on 4 vCPUs (AMD EPYC)."]}